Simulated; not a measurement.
{"formula": "C8H24As6BiN2RbS12", "space_group": "R-3", "property": "Bader charges", "method": {"name": "r²SCAN+rVV10, with Bader's analysis of the density", "program": "our DFT code", "known_error": "In our tests on over 100 crystals, our DFT code's and VASP's mean charges of an element differed by 0.01 e in the median, and by about 0.3 e at most, in perchlorates, where our DFT code's match a calculation with all the electrons."}, "notes": ["Sites are numbered by element in the order of the structure's list, and are given only where an element's atoms differ by 0.05 e or more.", "A Bader charge is not an oxidation state: in a salt it's usually smaller, and in an alloy it also counts how the atoms share the space.", "Our own script averages the atoms' charges, and gives any maximum of the density on a bond between two like atoms of a non-metal or metalloid to those atoms.", "The values leave out spin–orbit coupling.", "The remaining notes are on the crystal's structure and ground state.", "Without spin–orbit coupling, the gap in r²SCAN+rVV10 of a compound of Pb, Bi or Po can be far wider than the real one, as it is in PbTe and Bi₂Te₃.", "With spin–orbit coupling a gap in r²SCAN+rVV10 is usually too narrow, so it needn't be nearer the real one than the gap without."], "values": {"mean_charges_e": {"Rb": 0.85, "Bi": 1.39, "C": 0.22, "As": 0.86, "N": -1.06, "H": 0.08, "S": -0.74}, "charges_of_unlike_sites_e": {"S1": -0.78, "S2": -0.71}, "mean_basin_volumes_Å3": {"Rb": 30.4, "Bi": 22.2, "C": 9.4, "As": 19.7, "N": 7.3, "H": 5.9, "S": 30.0}}, "structure": {"cell": {"a": 9.759, "c": 27.915}, "sites": [["Rb", "3a", 0, 0, 0], ["Bi", "3b", 0, 0, 0.5], ["C", "6c", 0, 0, 0.2565], ["C", "18f", 0.0317, 0.1574, 0.672], ["As", "18f", 0.0467, 0.2174, 0.1395], ["N", "6c", 0, 0, 0.3101], ["H", "18f", 0.0212, 0.1149, 0.2442], ["H", "18f", 0.021, 0.153, 0.6332], ["H", "18f", 0.0522, 0.8154, 0.3108], ["H", "18f", 0.088, 0.5725, 0.3495], ["S", "18f", 0.0202, 0.2462, 0.4412], ["S", "18f", 0.048, 0.2308, 0.903]], "relaxed_in": "r²SCAN+rVV10", "starting_structure": "a calculated one from the Materials Project"}, "ground_state": {"method": "r²SCAN+rVV10", "program": "our DFT code", "energy_above_hull_meV_per_atom": 51, "magnetic_order": "none"}, "run_times": {"this_property": ["Our DFT code, r²SCAN+rVV10 single point with Bader charges (54 atoms, 4×4×4 k-mesh): 35 s on 16 vCPUs (AMD EPYC)."]}}